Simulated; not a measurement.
{"formula": "AcMo(PO4)2", "space_group": "P-3", "property": "electric field gradients and quadrupole couplings", "method": {"name": "r²SCAN+U (U = 2.7 eV on Mo)", "program": "dft", "known_error": "In our tests on 74 crystals, none a known magnet or with a U, 83 quadrupole couplings lay typically 10% from the measured ones, but small ones can be far off, and in four salts with nearly degenerate d orbitals Fe's Mössbauer splittings were mostly 1.6 to 3 times too large."}, "notes": ["The gradients are for atoms at rest. Vzz is the tensor's principal value of largest size. A coupling is the size of eQVzz/h, for the isotope's tabulated quadrupole moment Q (Stone, IAEA, INDC(NDS)-0833, 2021). A site's number counts its element's sites in the structure's order.", "We haven't compared a gradient at Ac with measurement, so the known error doesn't cover it.", "The gradients are those of the magnetic state, whose order, uneven filling of the orbitals or slight distortion can give a site a gradient or an asymmetry that the structure's symmetry forbids. Where it makes a site's atoms differ, the largest is given. An NQR line leaves out the hyperfine field of that order, which would split it.", "The values leave out spin–orbit coupling.", "The remaining notes are on the crystal's structure and ground state.", "The gap in r²SCAN+U may be too narrow, but a U on Mo or W can also open a gap in a crystal that is really a metal.", "r²SCAN+U can choose the wrong magnetic order, or give one to a crystal that really has none."], "caution": "The crystal's structure or ground state is in some doubt; see the notes after the results.", "structure": {"cell": {"a": 4.98, "c": 7.383}, "sites": [["Ac", "1a", 0, 0, 0], ["Mo", "1b", 0, 0, 0.5], ["P", "2d", "1/3", "2/3", 0.2457], ["O", "2d", "1/3", "2/3", 0.0375], ["O", "6g", 0.0786, 0.3443, 0.3073]], "relaxed_in": "r²SCAN+U (U = 2.7 eV on Mo)", "starting_structure": "a calculated one from the Alexandria database"}, "values": {"sites": {"Ac": {"Vzz_1e21_V_per_m2": -15.6, "asymmetry": 0.0}, "Mo": {"Vzz_1e21_V_per_m2": -4.73, "asymmetry": 0.0, "isotope": "95Mo", "quadrupole_coupling_size_MHz": 2.52, "highest_NQR_line_MHz": 0.755}, "P": {"Vzz_1e21_V_per_m2": -0.63, "asymmetry": 0.0}, "O1": {"Vzz_1e21_V_per_m2": 6.95, "asymmetry": 0.0, "Vzz_axis": "along c (towards a neighbouring P)", "isotope": "17O", "quadrupole_coupling_size_MHz": 4.3, "highest_NQR_line_MHz": 1.29}, "O2": {"Vzz_1e21_V_per_m2": 9.0, "asymmetry": 0.33, "Vzz_axis": "towards a neighbouring P", "isotope": "17O", "quadrupole_coupling_size_MHz": 5.57, "highest_NQR_line_MHz": 1.64}}}, "ground_state": {"method": "r²SCAN+U", "program": "dft", "energy_above_hull_meV_per_atom": 17, "magnetic_order": "ferromagnetic", "kind_of_order_is_decided_in_this_method": false}, "notes_on_the_results": {"notes": ["By Löwdin's projections, O1's p orbital along the axis of Vzz holds 1.56 electrons, and the two across it 1.73 each on average; O2's p orbital along the axis of Vzz holds 1.54 electrons, and the two across it 1.77 each on average. These counts move charge from anions to cations, so they compare only between sites with like neighbours, and to about 0.03 electron. In our tests such counts followed large changes of a gradient, but not always those of about 10%.", "The remaining notes are on the crystal's structure and ground state.", "The magnetic order is undecided, since the lowest states are too close to rank with confidence.", "The gap depends on the order: in r²SCAN+U and on the same k-points, another state, with opposed spins and no net moment, has a gap that is 0.07 eV wider."]}, "run_times": {"this_property": ["r²SCAN+U single point with electric field gradients (12 atoms, 288 k-points, spin-polarised): 19 s on 16 vCPUs (Intel Xeon).", "r²SCAN+U single point (12 atoms, 288 k-points, spin-polarised): 24 s on 16 vCPUs (Intel Xeon).", "Together these used 11 vCPU-minutes."]}}